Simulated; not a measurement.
{"formula": "KIO4", "space_group": "I4_1/a", "property": "the electronic and static permittivities, Born charges and optical vibrations at Γ", "method": {"name": "the dielectric response, starting from the crystal as relaxed in r²SCANh", "program": "our DFT code", "run_in": "r²SCANh", "as_run": ["Our DFT code calculated the response to a field and the vibrations at Γ by perturbation theory in r²SCANh, for the relaxed crystal. The force constants come from a coarser k-mesh than usual, and are corrected by the change that r²SCAN shows between the two."], "by_quantity": ["birefringence: r²SCANh, of the electrons alone, at long wavelengths; in size", "refractive index: r²SCANh, of the electrons alone, at long wavelengths"], "in_general": "Perturbation theory gives the electronic permittivity and, except in most magnets, the Born charges. Where it can't take the ground state's functional, another stands in. Harmonic vibrations give the ions' part. Against measurements, r²SCAN's electronic permittivity was typically 5% off (HSE06's 2%), at worst 31% high or 66% low, and the top frequency 3%. Across 120 crystals, r²SCAN's static permittivity was typically 4% off below 20, and 21% above. Our DFT code gives the electrons' response and force constants. A repeat uses VASP. Our own scripts take slopes where runs give only forces or Berry phases, impose symmetry and sum rules, find the modes, and apply Gonze and Lee's formulas."}, "notes": ["Our DFT code calculated the response to a field and the vibrations at Γ by perturbation theory in r²SCANh, for the relaxed crystal. The force constants come from a coarser k-mesh than usual, and are corrected by the change that r²SCAN shows between the two."], "structure": {"origin_choice": 2, "cell": {"a": 5.737, "c": 12.427}, "sites": [["K", "4a", 0, 0.25, 0.125], ["I", "4b", 0, 0.25, 0.625], ["O", "16f", 0.1334, 0.0325, 0.7045]], "relaxed_in": "r²SCANh", "starting_structure": "a calculated one from the Materials Project"}, "values": {"electronic_permittivity": 2.56, "static_permittivity": 5.6, "refractive_index": 1.601, "birefringence": 0.027, "lowest_optical_vibration_at_Γ_in_cm⁻¹": 71, "highest_vibration_at_Γ_without_the_longitudinal_shift_in_cm⁻¹": 879, "highest_vibration_at_Γ_with_the_longitudinal_shift_in_cm⁻¹": 905}, "notes_on_the_results": {"notes": ["Electronic permittivity ε∞, with the ions held: 2.53 in the plane of a and b and 2.62 along c, with a mean of 2.56. Well below the gap and above the vibrations, the mean gives a refractive index of 1.601, and the birefringence is 0.027, with the higher index for a field along c.", "Born charges in e, as means over directions: K +1.30, I +3.44, O −1.19 (principal values −1.64, −0.99 and −0.92).", "Static permittivity, with the ions free and the cell held: 5.78 in the plane of a and b and 5.23 along c, with a mean of 5.59. Of the 3.03 that the ions add to the mean, 1.03 comes from the vibration at 102 cm⁻¹ (kinetic energy 81% O and 18% K), 0.61 from that at 139 cm⁻¹ (65% K, 25% O and 10% I) and 0.40 from that at 309 cm⁻¹ (81% O and 18% I). The polar vibrations' mean frequency, weighted by what each adds and taken over inverse squares, is 137 cm⁻¹.", "Optical vibrations at Γ, without the longitudinal shift, run from 71 to 879 cm⁻¹, and number 33. The lowest one's kinetic energy is 66% I, 22% O and 12% K, and the highest one's 84% O and 16% I. With the field that a long polar wave brings, the highest frequency in any direction is 905 cm⁻¹."]}, "run_times": {"this_calculation": ["Our DFT code, r²SCANh DFPT Γ-point phonons with their ground state (12 atoms, 16 k-points): 5.0 min on 16 vCPUs (AMD EPYC).", "Our DFT code, r²SCAN DFPT Γ-point phonons with their ground state (12 atoms, 16 k-points): 3.0 min on 4 vCPUs (Intel Xeon).", "Our DFT code, r²SCAN DFPT Γ-point phonons with their ground state (12 atoms, 4×4×4 k-mesh): 3.8 min on 16 vCPUs (Intel Xeon).", "Our DFT code, r²SCANh single point (12 atoms, 16 k-points): 12 s on 16 vCPUs (AMD EPYC).", "Our DFT code, r²SCANh DFPT permittivity and Born charges with their ground state (12 atoms, 16 k-points): 3.5 min on 16 vCPUs (AMD EPYC).", "Together these used 3.6 vCPU-hours."]}}